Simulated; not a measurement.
{"formula": "CrB4", "space_group": "Pnnm", "property": "vacancy", "of": {"defect": "Cr vacancy", "charge": 0}, "method": {"name": "r²SCAN supercell, relaxed in a fixed cell", "program": "dft", "known_error": "In 25 pure metals the vacancy's energy was 0.3 eV from the measured one on average and up to 1.1 eV off; no alloy or metallic compound was checked, and of magnetic compounds only two oxides, whose O vacancies were 0.3 and 0.9 eV too high."}, "notes": ["It is in a supercell of 80 atoms that repeats every 9.2 Å.", "In the compound the chemical potential of Cr is at most its element's, and wherever it is lower, the vacancy costs less by as much."], "values": {"formation_energy_with_its_atom_put_in_its_element_eV": 4.34, "the_same_with_no_atom_moved_eV": 4.77, "element_as": "antiferromagnetic bcc Cr (space group Im-3m)", "change_of_net_moment_muB": 0.0}, "structure": {"cell": {"a": 4.705, "b": 5.445, "c": 2.846}, "sites": [["Cr", "2a", 0, 0, 0], ["B", "4g", 0.1633, 0.3683, 0], ["B", "4g", 0.2256, 0.6804, 0]], "relaxed_in": "r²SCAN", "starting_structure": "a calculated one from the Materials Project"}, "ground_state": {"method": "r²SCAN", "program": "dft", "energy_above_hull_meV_per_atom": 0, "magnetic_order": "none"}, "notes_on_the_results": {"notes": ["Relaxing moves the nearest atoms: 12 B by between 0.12 Å inwards and 0.04 Å outwards.", "A learned potential (PET-OMat) gave DFT its first guess, and found no other low minimum by pushing the atoms around this vacancy."]}, "run_times": {"this_property": ["The learned potential PET-OMat, relaxations of a supercell with a vacancy (79 atoms, 1 defect position): 30 s on 16 vCPUs (Intel Xeon).", "r²SCAN relaxation in a fixed cell, 2 runs (3×3×3 k-mesh): 54 s (79 atoms, 5 steps) and 85 s (80 atoms, 4 steps) on 16 vCPUs (AMD EPYC).", "r²SCAN single point, 5 runs: from 4 s (10 atoms, 2,048 k-points) to 2.8 min (79 atoms, 3×3×3 k-mesh, spin-polarised) on 16 vCPUs (AMD EPYC), summing to 6.1 min.", "r²SCAN single point (10 atoms, 216 k-points): 2 s on 4 vCPUs (AMD EPYC).", "Together these used 2.4 vCPU-hours.", "Its runs, timed or not, include those on the perfect crystal, but not any shared ones behind its element's energy."]}}